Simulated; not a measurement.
{"formula": "MnNi6Al", "space_group": "P4/mmm", "property": "plasma frequency and Fermi velocity", "method": {"name": "r²SCAN", "program": "The DFT code and BoltzTraP2 26.3.1", "known_error": "In our tests on 28 metals, its plasma frequencies missed the measured ones by 13% in the median and were mostly too high, most of all in the magnets Fe and FeSn, at 1.7 and 2.6 times the measured."}, "notes": ["BoltzTraP2 interpolated the bands from 231 irreducible k-points. The sums over the Fermi surface are at 300 K, without spin–orbit coupling. The plasma frequency is Drude's, unscreened. All electrons are taken to have one mean free path λ, which isn't calculated. Correlations that make electrons heavier are left out.", "These are the figures of the magnetic order that is given, and can change much with that order.", "The remaining notes are on the crystal's structure and ground state.", "r²SCAN can give a metal moments that are too large, or that the real one lacks, and can choose the wrong order."], "structure": {"cell": {"a": 5.004, "c": 3.535}, "sites": [["Mn", "1a", 0, 0, 0], ["Ni", "2f", 0, 0.5, 0], ["Ni", "4k", 0.251, 0.251, 0.5], ["Al", "1c", 0.5, 0.5, 0]], "relaxed_in": "r²SCAN", "starting_structure": "a calculated one from the Alexandria database"}, "values": {"plasma_frequency_eV": 5.14, "rms_fermi_velocity_1e5_m_per_s": 4.6, "resistivity_times_mean_free_path_1e-16_ohm_m2": 10.1, "lowest_plasma_frequency_eV": 5.13, "highest_plasma_frequency_eV": 5.15, "resistivity_times_mean_free_path_along_best_axis_1e-16_ohm_m2": 10.0, "resistivity_times_mean_free_path_along_worst_axis_1e-16_ohm_m2": 10.1, "spin_polarisation_of_current_percent": 55}, "ground_state": {"method": "r²SCAN", "program": "dft", "energy_above_hull_meV_per_atom": 11, "magnetic_order": "ferromagnetic"}, "notes_on_the_results": {"notes": ["The plasma frequency is 5.13 eV in the ab plane and 5.15 along c, with a root mean square of 5.14.", "The resistivity times λ is 10.1 × 10⁻¹⁶ Ω m² in the ab plane and 10.0 along c, with a harmonic mean of 10.1.", "The mean plasma frequency is 4.52 eV for the majority spin and 2.43 eV for the minority spin, which add in squares. In these sums the two spins have 0.19 and 0.33 states per eV and atom, with root-mean-square velocities of 6.69 and 2.74 × 10⁵ m/s. With one relaxation time, the current's spin polarisation is 55%, in favour of the majority spin."]}, "run_times": {"this_property": ["r²SCAN single point with band energies, 3 runs (8 atoms, 980 k-points, spin-polarised): from 9 s (bands at 90 k-points) to 13 s (bands at 320 k-points) on 16 vCPUs (AMD EPYC), summing to 32 s.", "BoltzTraP2, band interpolation and Boltzmann transport, 2 runs (8 atoms, 13 bands): 17 s (231 irreducible k-points) and 23 s (90 irreducible k-points) on 4 vCPUs (Intel Xeon).", "Together these used 11 vCPU-minutes."]}}